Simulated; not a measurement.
{"material": "amorphous SiO₂/largely crystalline HfO₂ with an oxide layer of 75% Sr and 25% Lu", "family": "dipole layers between amorphous silica and largely crystalline hafnia", "design": {"dopant": "Sr", "codopant": "Lu", "share": 25}, "added_cations_1e14_per_cm2": {"Lu": 1.81, "Sr": 5.44}, "method": "Learned potentials made this structure. NEP89 quenched the two films, and PET-MAD relaxed them, and then, with every mass set to 25 u, melted the middle of the stack at 5000 K, held it at 3200 K for 4.5 ps, cooled it to 1400 K in 9 ps and then to 100 K, and relaxed it. r²SCAN at 500 eV (PAW, Γ point, dipole correction) then relaxed it for up to 12 steps, towards 0.12 eV/Å. Atoms tagged 0 stayed where the potentials put them, and those tagged 2 moved as one body. The undoped stacks' and crystalline oxides' values were calculated beforehand in the DFT code, with the same PAW files. A threshold shift is the vacuum step of a blank, which is the same stack with a layer of HfO₂, less this stack's.", "check_against_measurements": "This method missed its check: for six elements, differences between mean shifts were 0.32 V off, where 0.25 was allowed and predicting no change gives 0.44. That supports a large change's direction, and not its size. The other quantities are unchecked. No measured shift was compared for Lu. Measured with Sr alone, in other stacks: the most negative of five caps of unknown dose (Kirsch et al., Applied Physics Letters, 2008), whose shifts were 0.25 to 0.6 V in size (Sivasubramani et al., VLSI Symposium 2007).", "limits": "There is no silicon channel, gate metal or fixed charge, and the layer was put at the interface by hand. The potentials have no explicit long-range electrostatics. PET-MAD's energies favour large dipoles more than r²SCAN's do, so it probably exaggerates differences between layers. The slab's free faces can set its gap. The melt's height is fixed by an assumed volume for each oxide, which the added thickness mostly repeats.", "note": "This is one small glass. Its step scatters from glass to glass by 0.6 to 1.2 V, depending on the layer, so only the mean of many is a prediction. A state's shares are as the DFT code divides it among the atoms, and another division would give other shares.", "zero_of_the_shifts": "The blank only adds HfO₂ to HfO₂, which should shift nothing, yet its vacuum step lies 0.26 ± 0.05 V from that of the stack with no layer, for an unknown cause. So the zero of these shifts is unsure by about that much, and those from the blank were mostly more negative than the measured ones.", "threshold_shift_of_all_cells_V": {"mean": -1.041, "standard_error": 0.085, "cells": 128, "mean_from_the_stack_with_no_layer": -0.776}, "r2SCAN": {"vacuum_step_hafnia_less_silica_eV": 0.623, "slab_gap_eV": 3.687, "highest_filled_state_shares": {"O": 0.94, "Si": 0.0, "Hf": 0.05, "Sr": 0.0, "Lu": 0.01}, "lowest_empty_state_shares": {"O": 0.72, "Si": 0.22, "Hf": 0.0, "Sr": 0.05, "Lu": 0.0}, "threshold_shift_V": -2.246, "largest_force_left_eV_per_angstrom": 0.089, "dopants": {"Lu": {"effective_coordination_number": 5.33, "oxygen_bond_angstrom": 2.187, "share_of_its_oxygens_on_Si": 0.1, "share_of_its_oxygens_on_Hf": 0.8}, "Sr": {"effective_coordination_number": 4.61, "oxygen_bond_angstrom": 2.508, "share_of_its_oxygens_on_Si": 0.62, "share_of_its_oxygens_on_Hf": 0.42}}, "Si_O_Si_bridges": 44, "oxygens_on_one_Si": 9, "O_O_bonds": 0}, "structure_from_the_learned_potentials": {"cell_angstrom": [10.5, 10.5, 29.0], "elements": "O Si O Si O O O Si Si Si Si O O O O O O O Si O O O O O O O O Si Si O O O Si Si Si Si O O O O O Si O Si Si O O Si O O O Si Si Si O O Si O O O O O O O O O O Si Si O O Si O O O O Hf O Hf O Hf O O O O O O O Hf O O O O Hf O Hf Hf Hf Hf Hf O O O O O O O O Hf Hf O O O O O O O O Hf Hf O O Hf O Hf O O Hf O Hf O Hf O O Hf O Hf O Hf Hf O Hf O O Sr O O O Sr O Sr O Sr Sr O O Lu Sr O O Lu", "tags": "11100011011101111000110011011101001011001111000111100000000100000100000112211211111112122112122122112222121111211122211212222222211211212212112211111111111111111", "positions_angstrom": [[7.917, 5.999, 12.979], [2.7, 3.086, 11.079], [6.351, 2.42, 9.889], [8.991, 2.382, 6.33], [5.299, 9.043, 7.229], [9.316, 6.219, 5.244], [10.069, 2.587, 11.798], [9.343, 1.09, 11.63], [4.609, 7.704, 7.812], [0.224, 3.529, 13.046], [5.686, 2.631, 11.394], [1.792, 9.77, 9.662], [9.418, 9.768, 7.591], [2.975, 1.208, 14.758], [6.849, 5.617, 9.538], [1.8, 3.57, 12.264], [4.165, 5.358, 9.503], [3.86, 3.095, 8.117], [1.38, 1.75, 6.689], [6.755, 5.609, 5.236], [3.44, 3.801, 14.464], [4.956, 7.674, 9.419], [10.026, 8.776, 5.242], [5.055, 3.831, 5.977], [6.683, 3.773, 12.064], [0.076, 0.053, 11.462], [8.08, 2.36, 7.683], [5.447, 6.215, 10.026], [9.253, 5.426, 13.818], [1.662, 8.467, 11.953], [10.437, 7.407, 7.441], [5.483, 1.393, 12.356], [5.292, 5.45, 5.91], [2.692, 6.386, 6.261], [2.518, 0.625, 9.318], [8.342, 5.941, 8.869], [5.511, 6.188, 11.671], [9.509, 5.374, 9.736], [0.071, 2.704, 6.602], [8.96, 0.892, 5.625], [2.079, 3.922, 9.765], [2.364, 2.715, 14.979], [0.184, 5.24, 12.967], [0.804, 9.222, 10.859], [9.948, 10.167, 6.093], [8.339, 5.241, 7.429], [8.464, 3.611, 5.41], [7.432, 1.571, 9.042], [8.706, 1.282, 10.036], [0.069, 2.621, 20.109], [4.255, 3.413, 11.197], [4.161, 2.634, 6.595], [5.199, 0.071, 7.744], [8.218, 5.172, 5.81], [0.951, 0.298, 6.09], [2.693, 2.35, 5.923], [10.4, 7.28, 5.81], [2.547, 5.174, 7.354], [3.906, 0.121, 8.722], [10.206, 8.482, 9.921], [8.208, 7.57, 8.71], [5.4, 6.366, 7.277], [3.919, 6.022, 5.226], [6.625, 0.3, 8.451], [1.715, 1.569, 8.252], [2.603, 1.492, 10.696], [4.995, 1.237, 6.618], [9.597, 8.398, 8.441], [3.162, 4.442, 8.681], [3.12, 7.67, 7.155], [1.366, 6.71, 5.409], [6.464, 5.28, 12.687], [2.67, 8.343, 17.751], [1.737, 9.704, 23.769], [1.738, 6.206, 23.774], [4.994, 4.519, 18.01], [3.911, 4.514, 19.71], [1.736, 2.704, 23.77], [9.205, 7.923, 19.573], [10.465, 6.218, 20.077], [3.81, 0.915, 19.716], [2.754, 2.814, 19.546], [7.618, 4.46, 18.04], [3.242, 6.012, 15.928], [2.779, 6.112, 19.378], [4.142, 4.457, 21.76], [5.749, 5.05, 14.092], [9.392, 4.462, 21.759], [2.888, 7.955, 23.345], [5.25, 9.763, 20.104], [5.206, 1.014, 18.324], [9.396, 7.954, 21.76], [10.427, 8.24, 17.981], [2.885, 0.955, 23.342], [6.663, 0.957, 21.957], [6.497, 9.723, 18.414], [0.302, 9.704, 22.24], [5.553, 6.206, 22.244], [3.737, 7.895, 19.644], [1.271, 9.686, 18.473], [9.389, 0.961, 21.757], [1.417, 4.457, 21.955], [9.429, 9.708, 23.708], [9.427, 2.709, 23.71], [8.014, 6.233, 19.766], [9.43, 6.206, 23.716], [8.029, 9.682, 19.816], [7.688, 7.978, 17.925], [6.552, 2.731, 18.389], [9.22, 4.501, 19.584], [6.667, 4.458, 21.954], [5.688, 9.75, 16.382], [0.038, 4.185, 18.057], [2.684, 9.663, 19.988], [4.139, 0.956, 21.76], [6.99, 6.206, 23.773], [4.18, 9.707, 23.718], [0.853, 2.795, 14.372], [4.744, 4.674, 15.822], [8.134, 0.957, 23.342], [5.2, 7.946, 18.323], [4.18, 6.204, 23.713], [8.139, 7.955, 23.344], [1.422, 7.956, 21.954], [2.885, 4.454, 23.344], [6.986, 2.708, 23.771], [6.67, 7.955, 21.956], [5.549, 2.707, 22.244], [6.988, 9.705, 23.77], [9.1, 0.956, 19.619], [2.27, 3.016, 16.594], [5.55, 9.705, 22.245], [8.05, 2.726, 19.828], [0.044, 9.709, 20.129], [0.3, 2.707, 22.241], [2.632, 0.735, 17.947], [8.137, 4.457, 23.343], [1.414, 0.956, 21.953], [1.183, 2.551, 18.269], [0.302, 6.207, 22.244], [5.309, 2.792, 20.093], [6.509, 6.22, 18.382], [4.144, 7.962, 21.763], [4.176, 2.706, 23.712], [7.723, 7.854, 15.485], [7.665, 0.986, 18.035], [9.106, 3.784, 13.887], [9.481, 6.348, 15.09], [1.168, 6.231, 17.364], [5.284, 6.141, 20.118], [3.479, 10.199, 12.856], [5.648, 2.688, 16.229], [7.195, 2.247, 14.154], [10.236, 3.318, 9.38], [3.781, 8.386, 14.266], [0.027, 0.884, 18.094], [4.251, 7.906, 16.23], [2.588, 6.486, 13.351], [5.957, 6.386, 16.34], [8.355, 0.745, 12.781], [4.332, 0.952, 16.4]]}, "structure_after_r2SCAN": {"cell_angstrom": [10.5, 10.5, 29.0], "elements": "O Si O Si O O O Si Si Si Si O O O O O O O Si O O O O O O O O Si Si O O O Si Si Si Si O O O O O Si O Si Si O O Si O O O Si Si Si O O Si O O O O O O O O O O Si Si O O Si O O O O Hf O Hf O Hf O O O O O O O Hf O O O O Hf O Hf Hf Hf Hf Hf O O O O O O O O Hf Hf O O O O O O O O Hf Hf O O Hf O Hf O O Hf O Hf O Hf O O Hf O Hf O Hf Hf O Hf O O Sr O O O Sr O Sr O Sr Sr O O Lu Sr O O Lu", "tags": "11100011011101111000110011011101001011001111000111100000000100000100000112211211111112122112122122112222121111211122211212222222211211212212112211111111111111111", "positions_angstrom": [[7.819, 6.058, 12.936], [2.635, 3.101, 11.08], [6.235, 2.472, 9.774], [8.991, 2.382, 6.33], [5.299, 9.043, 7.229], [9.316, 6.219, 5.244], [9.82, 2.607, 11.834], [9.199, 1.079, 11.662], [4.609, 7.704, 7.812], [0.028, 3.561, 13.023], [5.631, 2.683, 11.31], [1.746, 9.801, 9.655], [9.418, 9.768, 7.591], [2.879, 1.366, 14.467], [6.843, 5.63, 9.521], [1.567, 3.507, 12.138], [4.175, 5.356, 9.477], [3.86, 3.095, 8.117], [1.38, 1.75, 6.689], [6.755, 5.609, 5.236], [3.21, 4.002, 14.206], [4.943, 7.677, 9.413], [10.026, 8.776, 5.242], [5.055, 3.831, 5.977], [6.685, 3.802, 11.91], [-0.008, 0.126, 11.414], [8.08, 2.36, 7.683], [5.442, 6.22, 10.02], [9.142, 5.493, 13.788], [1.576, 8.532, 11.948], [10.437, 7.407, 7.441], [5.463, 1.424, 12.241], [5.292, 5.45, 5.91], [2.692, 6.386, 6.261], [2.518, 0.629, 9.317], [8.342, 5.941, 8.869], [5.472, 6.196, 11.651], [9.516, 5.377, 9.724], [0.071, 2.704, 6.602], [8.96, 0.892, 5.625], [2.061, 3.929, 9.734], [2.25, 2.844, 14.791], [0.041, 5.26, 12.899], [0.737, 9.288, 10.855], [9.948, 10.167, 6.093], [8.339, 5.241, 7.429], [8.464, 3.611, 5.41], [7.373, 1.603, 9.027], [8.589, 1.298, 10.062], [-0.198, 2.696, 19.842], [4.181, 3.469, 11.228], [4.161, 2.634, 6.595], [5.199, 0.071, 7.744], [8.218, 5.172, 5.81], [0.951, 0.298, 6.09], [2.693, 2.35, 5.923], [10.4, 7.28, 5.81], [2.547, 5.174, 7.354], [3.906, 0.121, 8.722], [10.172, 8.507, 9.92], [8.208, 7.57, 8.71], [5.4, 6.366, 7.277], [3.919, 6.022, 5.226], [6.625, 0.3, 8.451], [1.715, 1.569, 8.252], [2.617, 1.506, 10.677], [4.995, 1.237, 6.618], [9.597, 8.398, 8.441], [3.162, 4.442, 8.681], [3.12, 7.67, 7.155], [1.366, 6.71, 5.409], [6.419, 5.254, 12.639], [2.415, 8.438, 17.526], [1.431, 9.782, 23.535], [1.432, 6.284, 23.539], [4.763, 4.602, 17.805], [3.631, 4.591, 19.492], [1.429, 2.781, 23.535], [8.925, 8.004, 19.345], [10.186, 6.292, 19.808], [3.513, 0.983, 19.5], [2.481, 2.887, 19.312], [7.378, 4.54, 17.826], [3.028, 6.094, 15.76], [2.512, 6.19, 19.14], [3.836, 4.534, 21.526], [5.732, 4.868, 14.013], [9.086, 4.539, 21.524], [2.582, 8.032, 23.111], [4.939, 9.826, 19.872], [4.951, 1.099, 18.144], [9.089, 8.031, 21.526], [10.146, 8.33, 17.744], [2.578, 1.032, 23.108], [6.357, 1.034, 21.722], [6.223, 9.804, 18.222], [-0.004, 9.782, 22.006], [5.247, 6.283, 22.01], [3.456, 7.978, 19.424], [0.988, 9.764, 18.248], [9.083, 1.038, 21.523], [1.111, 4.534, 21.721], [9.122, 9.786, 23.474], [9.12, 2.786, 23.475], [7.734, 6.308, 19.56], [9.124, 6.284, 23.481], [7.738, 9.772, 19.596], [7.424, 8.054, 17.726], [6.291, 2.813, 18.202], [8.966, 4.575, 19.334], [6.361, 4.535, 21.72], [5.441, 9.837, 16.178], [-0.202, 4.244, 17.784], [2.379, 9.74, 19.774], [3.832, 1.033, 21.525], [6.683, 6.283, 23.538], [3.873, 9.784, 23.483], [0.684, 2.855, 14.335], [4.531, 4.746, 15.679], [7.828, 1.034, 23.107], [4.95, 8.016, 18.124], [3.873, 6.281, 23.479], [7.832, 8.033, 23.11], [1.116, 8.033, 21.719], [2.579, 4.531, 23.109], [6.68, 2.786, 23.536], [6.363, 8.032, 21.721], [5.243, 2.785, 22.009], [6.682, 9.782, 23.536], [8.836, 1.038, 19.378], [2.26, 3.096, 16.418], [5.244, 9.782, 22.01], [7.78, 2.801, 19.611], [-0.254, 9.794, 19.886], [-0.007, 2.784, 22.006], [2.361, 0.796, 17.711], [7.83, 4.534, 23.109], [1.107, 1.033, 21.719], [0.934, 2.626, 18.02], [-0.005, 6.284, 22.01], [5.027, 2.892, 19.87], [6.248, 6.296, 18.195], [3.838, 8.039, 21.528], [3.87, 2.783, 23.478], [7.554, 7.945, 15.336], [7.407, 1.068, 17.799], [8.956, 3.86, 13.89], [9.396, 6.442, 15.028], [0.903, 6.33, 17.153], [4.998, 6.212, 19.895], [3.468, 10.238, 12.73], [5.412, 2.754, 16.048], [7.04, 2.281, 14.148], [10.207, 3.288, 9.484], [3.661, 8.407, 14.077], [-0.234, 0.968, 17.841], [4.032, 7.977, 16.059], [2.402, 6.522, 13.282], [5.726, 6.462, 16.115], [8.241, 0.667, 12.814], [4.086, 1.034, 16.226]]}, "run_times": ["melt and quench of 2 cells with the learned potential PET-MAD, 64 runs (161 atoms): 2,335 to 5,266 s each on 4 vCPUs (AMD EPYC, Intel Xeon).", "r²SCAN relaxation, 128 runs (161 atoms): 110 to 1,275 s each on 16 vCPUs (AMD EPYC, Intel Xeon).", "HSE06 single point, 4 runs (161 atoms): 382 to 676 s each on 16 vCPUs (AMD EPYC)."]}